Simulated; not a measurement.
{"formula": "BaZnSnF6", "space_group": "P3", "property": "infrared spectrum", "method": {"name": "r²SCAN, from the harmonic vibrations at Γ and the Born charges", "program": "dft", "known_error": "In our tests of r²SCAN on 200 measured infrared and Raman lines of 41 crystals, half of the frequencies were within 1.6% and nine in ten within 7%, soft ones worst, but no intensity was compared with a measurement."}, "notes": ["By symmetry, the optical modes are 8A + 8E, seen in both Raman and infrared spectra.", "Only a few kinds of bond are examined in naming a mode's motion, so it may also stretch others.", "The lines are at their harmonic, transverse frequencies. Stability away from Γ wasn't calculated. Intensities are areas, averaged over directions and for a mole of the formula as it's written. A relative one has the largest as 100. Brackets give the direction of the field that is absorbed. Only the main shares of the kinetic energy are given.", "The values leave out spin–orbit coupling.", "The remaining notes are on the crystal's structure and ground state.", "The gap of a halide in r²SCAN is typically 25 to 35% too narrow, by our tests."], "structure": {"cell": {"a": 5.852, "c": 4.541}, "sites": [["Ba", "1a", 0, 0, 0], ["Zn", "1b", "1/3", "2/3", 0.3567], ["Sn", "1c", "2/3", "1/3", 0.4383], ["F", "3d", 0.1032, 0.7852, 0.5371], ["F", "3d", 0.4678, 0.0173, 0.1078]], "relaxed_in": "r²SCAN", "starting_structure": "a calculated one from the Alexandria database"}, "values": {"infrared_active_lines": 16, "strongest_line_cm-1": 61, "its_intensity_km_per_mol": 763, "total_intensity_km_per_mol": 2392, "highest_polar_longitudinal_frequency_cm-1": 471, "lines": [{"frequency_cm-1": 61, "symmetry": "E (⊥ c)", "relative_intensity": 100, "raman_active": true, "kinetic_energy": "F 64%, Sn 35%"}, {"frequency_cm-1": 85, "symmetry": "A (∥ c)", "relative_intensity": 0, "raman_active": true, "kinetic_energy": "Sn 39%, F 32%, Zn 16%"}, {"frequency_cm-1": 111, "symmetry": "A (∥ c)", "relative_intensity": 10, "raman_active": true, "kinetic_energy": "Ba 50%, Zn 39%"}, {"frequency_cm-1": 113, "symmetry": "E (⊥ c)", "relative_intensity": 15, "raman_active": true, "kinetic_energy": "Ba 59%, F 22%, Sn 16%"}, {"frequency_cm-1": 120, "symmetry": "A (∥ c)", "relative_intensity": 4, "raman_active": true, "kinetic_energy": "F 73%"}, {"frequency_cm-1": 130, "symmetry": "E (⊥ c)", "relative_intensity": 34, "raman_active": true, "kinetic_energy": "F 88%"}, {"frequency_cm-1": 181, "symmetry": "E (⊥ c)", "relative_intensity": 8, "raman_active": true, "kinetic_energy": "F 50%, Zn 40%"}, {"frequency_cm-1": 198, "symmetry": "A (∥ c)", "relative_intensity": 28, "raman_active": true, "kinetic_energy": "F 80%"}, {"frequency_cm-1": 213, "symmetry": "A (∥ c)", "relative_intensity": 1, "raman_active": true, "kinetic_energy": "F 98%"}, {"frequency_cm-1": 226, "symmetry": "E (⊥ c)", "relative_intensity": 2, "raman_active": true, "kinetic_energy": "F 93%"}, {"frequency_cm-1": 253, "symmetry": "E (⊥ c)", "relative_intensity": 11, "raman_active": true, "kinetic_energy": "F 78%, Zn 18%"}, {"frequency_cm-1": 290, "symmetry": "E (⊥ c)", "relative_intensity": 32, "raman_active": true, "kinetic_energy": "F 94%"}, {"frequency_cm-1": 318, "symmetry": "A (∥ c)", "relative_intensity": 26, "raman_active": true, "kinetic_energy": "F 86%", "motion": "stretches Zn–F"}, {"frequency_cm-1": 344, "symmetry": "A (∥ c)", "relative_intensity": 8, "raman_active": true, "kinetic_energy": "F 95%"}, {"frequency_cm-1": 393, "symmetry": "E (⊥ c)", "relative_intensity": 29, "raman_active": true, "kinetic_energy": "F 84%, Zn 16%", "motion": "stretches Zn–F"}, {"frequency_cm-1": 454, "symmetry": "A (∥ c)", "relative_intensity": 6, "raman_active": true, "kinetic_energy": "F 98%", "motion": "stretches Zn–F"}]}, "ground_state": {"method": "r²SCAN", "program": "dft", "energy_above_hull_meV_per_atom": 49, "magnetic_order": "none"}, "notes_on_the_results": {"notes": ["The Born charges, as means over directions and each element's atoms, are 2.75 for Ba, 2.28 for Zn, 2.99 for Sn and −1.34 for F. A line's dipole needn't follow from the mean Born charges, since their principal values run from 1.61 to 2.61 for Zn and from −1.83 to −0.91 for F."]}, "run_times": {"this_property": ["r²SCAN DFPT Γ-point phonons, permittivity and Born charges with their ground state (9 atoms, 80 k-points, further k-points of its own for the field's response): 15 s on 16 vCPUs (Intel Xeon)."]}}